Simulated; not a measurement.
{"material": "TaB₂ on GaSb(110)", "family": "semiconductors under one contact", "design": {"semiconductor": "GaSb", "face": "(110)", "contact": "TaB2"}, "name": "TaB₂ on GaSb(110)", "semiconductor": "GaSb", "semiconductor_face": "(110)", "contact": "TaB2", "contact_structure": "AlB₂ type", "contact_space_group": "P6/mmm", "spin": "none, so any magnetic order is left out", "terminating_element": null, "segregated_element": null, "method": "Periodic cells of alternating semiconductor and contact, each with two interfaces and its own orientation of the contact, which takes the strain. The learned potential PET-MAD chose each cell's endings and arrangement. Our DFT code then relaxed all but the semiconductor's middle in r²SCAN (PAW, 480 eV). A barrier joins r²SCAN's Fermi level to the bulk's HSE06 band edges through the electrostatic potential in that middle, with spin–orbit coupling in the valence edge. It and the interface energy are means of the cell's two interfaces. The interface energy is against the bulk semiconductor and the strained contact, whose strain energy is the learned potential's, at the chemical potentials given, which are in the middle of any range that is left free, and against the pure element for any added atoms. That with no reservoir has each cell at the potentials that favour it least, of those that the two crystals allow. A relaxation has settled once its forces are under 0.12 eV/Å and the next step promises under 0.03 eV, or once they are under 0.35 eV/Å and two steps have gained under 0.03 eV.", "check_against_measurements": {"summary": "The calculated electron barriers were compared with 84 published values, for cleanly laid metals and a few silicides on 16 semiconductors, and their difference between two semiconductors under one contact was 0.42 eV off (root mean square), or 0.38 eV without two partly finished cases. Diamond, SiC, GaN and ZnO were then set aside, as their barriers had been 0.6 to 1.2 eV off in separate checks of changing the contact, and on the other eleven it was 0.30 eV off, against 0.58 eV for predicting none, with barriers that were 0.16 eV too low on average, and nearly 0.4 eV on ZnS, ZnTe and CdTe. The difference between two contacts on one III–V crystal was worse than predicting none, and so was that between two nitrides or other such compounds on Si or Ge. On Ge, counting a later comparison, six of the seven contacts that were calculated under 0.35 eV measure 0.49 to 0.60. The ordered alloys, InAs, GaSb, AlSb, AlP, BP, BAs, BeTe, CdSe, the polar faces of CdS, compound contacts on any of these but Si and Ge, hole barriers, interface energies and the effect of changing the face are unchecked.", "properties": {"electron barrier": {"bar": "missed, with an error in a change of 0.42 eV, against a bar of 0.40 and 1.50 for predicting no change, once two partly finished cases are counted", "least_change_taken_as_resolved": "0.45 eV"}}, "failed": {"a barrier's change between two contacts on one III–V crystal": "an error in a change of 0.22 eV, against a bar of 0.40 and 0.17 for predicting no change", "a barrier's change between two nitrides or other such compounds on Si or Ge": "an error in a change of 0.36 eV, against a bar of 0.40 and 0.26 for predicting no change"}}, "notes": ["with one cell, the barrier is that of the arrangement found, and another search could give a different one", "every interface is clean and at 0 K; the search lets the outer 3 to 4 Å of each crystal mix, which for a reactive metal can take up most or all of the contact, as that may be only 11 Å thick", "the search is short and can miss the lowest arrangement, and the barriers have no image lowering or band bending", "the k-mesh is shifted to leave out the zone's centre, so states at a band's very edge aren't sampled; a negative barrier means that the Fermi level lies in the band, and its size is rough", "VASP supplied the band edges' small steps from the k-mesh to the true extrema, and the spin–orbit shift"], "electron_barrier_eV": 0.2, "hole_barrier_eV": 0.34, "hse06_band_gap_eV": 0.54, "interface_energy_J_per_m2": 1.13, "interface_energy_with_no_reservoir_J_per_m2": 2.04, "values_are": "means over the cells", "cells_without_a_result": 0, "barrier_standard_error_eV": 0.14, "barrier_standard_error_is": "from the 0.14 eV by which such a contact's cells usually scatter", "chemical_potentials_against_the_elements_eV": {"Ga": -0.23, "Sb": -0.23, "Ta": -1.02, "B": -0.51}, "cells": [{"contact_face": "(10-10)", "contact_strains_percent": [-0.8, -1.6], "area_angstrom2": 79.8, "formula": "B80Ga43Sb39Ta48", "electron_barrier_eV": 0.2, "hole_barrier_eV": 0.34, "interface_energy_J_per_m2": 1.13, "k_mesh": [4, 2, 1], "largest_force_eV_per_angstrom": 0.101, "relaxation_settled": true, "thickest_mixed_layer_angstrom": 0.0, "contact_atoms": 128, "contact_atoms_over_3.6_angstrom_from_the_semiconductors": 96, "structure_from_the_learned_potential": {"lattice_angstrom": [[0.0, 6.132, 0.0], [-13.008, 0.0, 0.0], [1.086, 1.526, 43.932]], "species": ["Ta", "Ta", "Ta", "Ta", "Ta", "Ta", "Ta", "Ta", "B", "B", "B", "B", "B", "B", "B", "B", "B", "B", "B", "B", "B", "B", "B", "B", "Ta", "Ta", "Ta", "Ta", "Ta", "Ta", "Ta", "Ta", "Ga", "Ga", "Ga", "Ga", "Ga", "Sb", "Sb", "Sb", "Sb", "Sb", "Sb", "Ga", "Ga", "Ga", "Sb", "Ga", "Sb", "Sb", "Ga", "Ga", "Sb", "Sb", "Sb", "Ga", "Ga", "Ga", "Sb", "Sb", "Sb", "Ga", "Ga", "Ga", "Sb", "Sb", "Sb", "Ga", "Ga", "Ga", "Sb", "Sb", "Sb", "Ga", "Ga", "Ga", "Sb", "Sb", "Sb", "Ga", "Ga", "Ga", "Sb", "Sb", "Sb", "Ga", "Ga", "Ga", "Sb", "Sb", "Sb", "Ga", "Ga", "Ga", "Ga", "Ga", "Sb", "Sb", "Sb", "Ga", "Ga", "Ga", "Ga", "Sb", "Sb", "Sb", "Sb", "Sb", "Sb", "Ga", "Ga", "Ga", "Ga", "Ga", "Ta", "Ta", "Ta", "Ta", "Ta", "Ta", "Ta", "Ta", "B", "B", "B", "B", "B", "B", "B", "B", "B", "B", "B", "B", "B", "B", "B", "B", "Ta", "Ta", "Ta", "Ta", "Ta", "Ta", "Ta", "Ta", "B", "B", "B", "B", "B", "B", "B", "B", "B", "B", "B", "B", "B", "B", "B", "B", "Ta", "Ta", "Ta", "Ta", "Ta", "Ta", "Ta", "Ta", "B", "B", "B", "B", "B", "B", "B", "B", "B", "B", "B", "B", "B", "B", "B", "B", "Ta", "Ta", "Ta", "Ta", "Ta", "Ta", "Ta", "Ta", "B", "B", "B", "B", "B", "B", "B", "B", "B", "B", "B", "B", "B", "B", "B", "B"], "cartesian_positions_angstrom": [[-5.948, 5.121, -19.005], [-2.701, 5.121, -19.005], [-9.201, 2.054, -19.003], [-12.457, 2.054, -19.003], [-12.451, 5.12, -19.0], [-9.206, 5.12, -19.0], [-5.946, 2.052, -18.979], [-2.703, 2.051, -18.979], [-7.58, 0.52, -18.083], [-7.576, 3.586, -18.083], [-1.071, 0.52, -18.082], [-1.074, 3.585, -18.082], [-10.83, 0.52, -18.068], [-10.829, 3.587, -18.066], [-4.325, 3.583, -18.06], [-4.325, 0.521, -18.058], [-1.07, 5.117, -17.21], [-7.578, 5.118, -17.209], [-4.324, 5.117, -17.2], [-10.829, 2.054, -17.178], [-7.573, 2.054, -17.172], [-1.076, 2.053, -17.17], [-10.829, 5.116, -17.141], [-4.324, 2.05, -17.128], [-9.194, 0.545, -16.362], [-9.186, 3.564, -16.359], [-12.466, 0.545, -16.362], [-12.472, 3.563, -16.358], [-5.962, 3.609, -16.351], [-2.687, 3.608, -16.35], [-5.971, 0.49, -16.348], [-2.68, 0.49, -16.348], [-4.326, 2.045, -14.774], [-10.829, 5.146, -14.77], [-7.548, 2.059, -14.598], [-1.103, 2.056, -14.598], [-10.826, 2.12, -14.592], [-4.326, 5.132, -14.37], [-0.867, 5.113, -14.323], [-7.783, 5.118, -14.322], [-2.088, 1.707, -11.968], [-6.573, 1.712, -11.969], [-10.834, 1.393, -11.97], [-4.332, 0.25, -11.912], [-8.566, 6.125, -11.807], [-0.094, 6.122, -11.809], [-4.332, 4.686, -9.819], [-10.836, 3.002, -9.813], [-8.682, 4.552, -9.725], [-12.99, 4.552, -9.724], [-6.478, 3.124, -9.731], [-2.186, 3.124, -9.733], [-6.492, 1.536, -7.6], [-2.175, 1.537, -7.601], [-10.837, 1.53, -7.598], [-4.333, 6.131, -7.588], [-8.671, 6.139, -7.58], [-13.003, 6.139, -7.581], [0.0, 4.599, -5.42], [-8.672, 4.599, -5.42], [-4.336, 4.599, -5.42], [-10.84, 3.066, -5.42], [-6.504, 3.066, -5.42], [-2.168, 3.066, -5.42], [-10.84, 1.533, -3.252], [-6.504, 1.533, -3.252], [-2.168, 1.533, -3.252], [-8.672, 0.0, -3.252], [-4.336, 0.0, -3.252], [0.0, 0.0, -3.252], [-8.672, 4.599, -1.084], [-4.336, 4.599, -1.084], [0.0, 4.599, -1.084], [-6.504, 3.066, -1.084], [-2.168, 3.066, -1.084], [-10.84, 3.066, -1.084], [-6.504, 1.533, 1.084], [-2.168, 1.533, 1.084], [-10.84, 1.533, 1.084], [-4.336, 0.0, 1.084], [0.0, 0.0, 1.084], [-8.672, 0.0, 1.084], [-4.336, 4.599, 3.252], [0.0, 4.599, 3.252], [-8.672, 4.599, 3.252], [-2.168, 3.066, 3.252], [-10.84, 3.066, 3.252], [-6.504, 3.066, 3.252], [-2.168, 1.533, 5.42], [-10.84, 1.533, 5.42], [-6.504, 1.533, 5.42], [0.0, 0.0, 5.42], [-8.672, 0.0, 5.42], [-4.336, 0.0, 5.42], [-2.153, 3.114, 7.558], [-10.859, 3.112, 7.558], [-8.661, 4.546, 7.562], [-4.35, 4.549, 7.564], [-0.002, 4.67, 7.639], [-6.504, 3.0, 7.638], [-8.772, 6.127, 9.642], [-4.24, 6.125, 9.648], [-13.007, 0.233, 9.728], [-6.506, 1.395, 9.801], [-2.237, 1.703, 9.805], [-10.772, 1.707, 9.808], [-3.45, 5.098, 12.143], [-9.535, 5.097, 12.146], [-12.997, 5.126, 12.188], [-6.482, 2.091, 12.424], [-9.774, 2.046, 12.431], [-3.201, 2.048, 12.431], [-6.487, 5.124, 12.605], [-12.991, 2.039, 12.624], [-11.347, 0.48, 14.179], [-1.632, 0.48, 14.18], [-11.356, 3.607, 14.182], [-1.624, 3.606, 14.183], [-8.134, 3.555, 14.192], [-8.128, 0.538, 14.192], [-4.847, 3.554, 14.194], [-4.852, 0.537, 14.194], [-12.995, 2.044, 14.957], [-6.49, 5.109, 14.973], [-9.747, 2.046, 15.006], [-3.235, 2.046, 15.009], [-6.491, 2.046, 15.011], [-12.995, 5.11, 15.043], [-3.241, 5.11, 15.049], [-9.739, 5.11, 15.049], [-12.995, 0.514, 15.895], [-12.995, 3.574, 15.897], [-6.491, 3.578, 15.9], [-6.491, 0.511, 15.901], [-9.743, 3.576, 15.918], [-9.74, 0.513, 15.918], [-3.238, 3.576, 15.919], [-3.241, 0.512, 15.919], [-11.373, 2.042, 16.81], [-1.606, 2.042, 16.811], [-4.868, 5.11, 16.832], [-8.111, 5.111, 16.832], [-8.117, 2.044, 16.836], [-4.862, 2.044, 16.837], [-11.37, 5.112, 16.838], [-1.609, 5.112, 16.839], [-9.745, 3.576, 17.739], [-6.491, 3.579, 17.733], [-3.237, 3.576, 17.739], [-12.995, 3.575, 17.731], [-9.745, 0.514, 17.739], [-6.491, 0.511, 17.733], [-3.237, 0.514, 17.74], [-12.995, 0.515, 17.733], [-9.748, 2.045, 18.636], [-6.491, 2.044, 18.634], [-3.234, 2.044, 18.636], [-12.995, 2.044, 18.633], [-9.74, 5.111, 18.637], [-6.491, 5.111, 18.639], [-3.241, 5.11, 18.638], [-12.995, 5.11, 18.636], [-8.115, 0.513, 19.533], [-4.864, 0.513, 19.534], [-1.61, 0.511, 19.533], [-11.37, 0.511, 19.532], [-8.115, 3.578, 19.533], [-4.864, 3.578, 19.533], [-1.61, 3.579, 19.532], [-11.37, 3.579, 19.532], [-9.744, 2.046, 20.436], [-6.491, 2.046, 20.436], [-3.238, 2.046, 20.436], [-12.996, 2.045, 20.436], [-9.743, 5.111, 20.435], [-6.491, 5.111, 20.437], [-3.24, 5.111, 20.436], [-12.996, 5.111, 20.436], [-9.744, 0.512, 21.33], [-6.492, 0.512, 21.332], [-3.239, 0.512, 21.331], [-12.995, 0.512, 21.331], [-9.744, 3.578, 21.331], [-6.49, 3.578, 21.331], [-3.239, 3.578, 21.332], [-12.996, 3.578, 21.331], [-8.117, 5.111, 22.229], [-4.862, 5.112, 22.23], [-1.614, 5.112, 22.23], [-11.368, 5.111, 22.229], [-8.117, 2.046, 22.229], [-4.863, 2.045, 22.23], [-1.613, 2.045, 22.23], [-11.368, 2.046, 22.229], [-9.744, 0.513, 23.129], [-6.494, 0.513, 23.13], [-3.239, 0.512, 23.132], [-12.994, 0.513, 23.13], [-9.744, 3.579, 23.134], [-6.487, 3.579, 23.132], [-3.239, 3.578, 23.135], [-13.0, 3.578, 23.132], [-9.744, 5.112, 24.033], [-6.489, 5.11, 24.027], [-3.239, 5.108, 24.036], [-12.998, 5.11, 24.027], [-9.744, 2.045, 24.033], [-6.49, 2.047, 24.027], [-3.24, 2.048, 24.035], [-12.998, 2.047, 24.027]]}, "structure_relaxed_in_r2scan": {"lattice_angstrom": [[0.0, 6.132, 0.0], [-13.008, 0.0, 0.0], [1.084, 1.596, 44.052]], "species": ["Ta", "Ta", "Ta", "Ta", "Ta", "Ta", "Ta", "Ta", "B", "B", "B", "B", "B", "B", "B", "B", "B", "B", "B", "B", "B", "B", "B", "B", "Ta", "Ta", "Ta", "Ta", "Ta", "Ta", "Ta", "Ta", "Ga", "Ga", "Ga", "Ga", "Ga", "Sb", "Sb", "Sb", "Sb", "Sb", "Sb", "Ga", "Ga", "Ga", "Sb", "Ga", "Sb", "Sb", "Ga", "Ga", "Sb", "Sb", "Sb", "Ga", "Ga", "Ga", "Sb", "Sb", "Sb", "Ga", "Ga", "Ga", "Sb", "Sb", "Sb", "Ga", "Ga", "Ga", "Sb", "Sb", "Sb", "Ga", "Ga", "Ga", "Sb", "Sb", "Sb", "Ga", "Ga", "Ga", "Sb", "Sb", "Sb", "Ga", "Ga", "Ga", "Sb", "Sb", "Sb", "Ga", "Ga", "Ga", "Ga", "Ga", "Sb", "Sb", "Sb", "Ga", "Ga", "Ga", "Ga", "Sb", "Sb", "Sb", "Sb", "Sb", "Sb", "Ga", "Ga", "Ga", "Ga", "Ga", "Ta", "Ta", "Ta", "Ta", "Ta", "Ta", "Ta", "Ta", "B", "B", "B", "B", "B", "B", "B", "B", "B", "B", "B", "B", "B", "B", "B", "B", "Ta", "Ta", "Ta", "Ta", "Ta", "Ta", "Ta", "Ta", "B", "B", "B", "B", "B", "B", "B", "B", "B", "B", "B", "B", "B", "B", "B", "B", "Ta", "Ta", "Ta", "Ta", "Ta", "Ta", "Ta", "Ta", "B", "B", "B", "B", "B", "B", "B", "B", "B", "B", "B", "B", "B", "B", "B", "B", "Ta", "Ta", "Ta", "Ta", "Ta", "Ta", "Ta", "Ta", "B", "B", "B", "B", "B", "B", "B", "B", "B", "B", "B", "B", "B", "B", "B", "B"], "cartesian_positions_angstrom": [[-5.962, 4.964, -19.106], [-2.691, 4.965, -19.106], [-9.203, 1.897, -19.067], [-12.456, 1.896, -19.066], [-12.449, 4.966, -19.06], [-9.207, 4.966, -19.061], [-5.945, 1.894, -19.118], [-2.705, 1.894, -19.115], [-7.575, 0.363, -18.152], [-7.573, 3.431, -18.153], [-1.075, 0.364, -18.148], [-1.077, 3.43, -18.152], [-10.827, 0.364, -18.089], [-10.828, 3.441, -18.087], [-4.327, 3.423, -18.172], [-4.326, 0.369, -18.17], [-1.086, 4.963, -17.253], [-7.566, 4.966, -17.249], [-4.328, 4.962, -17.325], [-10.827, 1.905, -17.232], [-7.553, 1.896, -17.282], [-1.098, 1.896, -17.28], [-10.827, 4.972, -17.177], [-4.327, 1.89, -17.286], [-9.157, 0.397, -16.368], [-9.154, 3.411, -16.369], [-12.497, 0.398, -16.37], [-12.5, 3.411, -16.371], [-5.941, 3.442, -16.471], [-2.713, 3.444, -16.473], [-5.944, 0.342, -16.447], [-2.711, 0.34, -16.446], [-4.329, 1.933, -14.793], [-10.838, 4.975, -14.541], [-7.471, 1.948, -14.653], [-1.184, 1.952, -14.658], [-10.827, 1.95, -14.65], [-4.333, 4.999, -14.43], [-0.436, 4.973, -14.059], [-8.245, 4.965, -14.044], [-2.055, 1.653, -12.03], [-6.617, 1.645, -12.027], [-10.838, 1.674, -11.946], [-4.334, 0.173, -12.004], [-8.748, 6.236, -11.67], [0.075, 6.239, -11.679], [-4.336, 4.689, -9.843], [-10.841, 3.1, -9.716], [-8.678, 4.59, -9.657], [-13.002, 4.594, -9.664], [-6.486, 3.124, -9.814], [-2.184, 3.125, -9.813], [-6.479, 1.571, -7.624], [-2.192, 1.571, -7.624], [-10.84, 1.53, -7.58], [-4.336, 6.133, -7.603], [-8.65, 6.173, -7.547], [-13.03, 6.172, -7.548], [0.0, 4.599, -5.42], [-8.672, 4.599, -5.42], [-4.336, 4.599, -5.42], [-10.84, 3.066, -5.42], [-6.504, 3.066, -5.42], [-2.168, 3.066, -5.42], [-10.84, 1.533, -3.252], [-6.504, 1.533, -3.252], [-2.168, 1.533, -3.252], [-8.672, 0.0, -3.252], [-4.336, 0.0, -3.252], [0.0, 0.0, -3.252], [-8.672, 4.599, -1.084], [-4.336, 4.599, -1.084], [0.0, 4.599, -1.084], [-6.504, 3.066, -1.084], [-2.168, 3.066, -1.084], [-10.84, 3.066, -1.084], [-6.504, 1.533, 1.084], [-2.168, 1.533, 1.084], [-10.84, 1.533, 1.084], [-4.336, 0.0, 1.084], [0.0, 0.0, 1.084], [-8.672, 0.0, 1.084], [-4.336, 4.599, 3.252], [0.0, 4.599, 3.252], [-8.672, 4.599, 3.252], [-2.168, 3.066, 3.252], [-10.84, 3.066, 3.252], [-6.504, 3.066, 3.252], [-2.168, 1.533, 5.42], [-10.84, 1.533, 5.42], [-6.504, 1.533, 5.42], [0.0, 0.0, 5.42], [-8.672, 0.0, 5.42], [-4.336, 0.0, 5.42], [-2.133, 3.094, 7.607], [-10.866, 3.098, 7.603], [-8.671, 4.569, 7.522], [-4.329, 4.566, 7.519], [0.004, 4.682, 7.653], [-6.501, 3.095, 7.553], [-8.6, 6.249, 9.507], [-4.397, 6.252, 9.497], [-13.002, 0.168, 9.82], [-6.498, 1.673, 9.774], [-2.266, 1.656, 9.846], [-10.729, 1.66, 9.841], [-3.914, 5.001, 11.875], [-9.125, 5.016, 11.891], [-13.008, 5.031, 12.255], [-6.497, 1.996, 12.471], [-9.856, 2.005, 12.467], [-3.127, 1.993, 12.477], [-6.509, 5.013, 12.356], [-12.999, 1.975, 12.609], [-11.38, 0.392, 14.265], [-1.602, 0.392, 14.274], [-11.384, 3.493, 14.289], [-1.599, 3.492, 14.291], [-8.17, 3.461, 14.19], [-8.163, 0.447, 14.192], [-4.823, 3.459, 14.19], [-4.828, 0.444, 14.188], [-12.994, 1.942, 15.11], [-6.495, 5.02, 14.998], [-9.771, 1.947, 15.099], [-3.217, 1.946, 15.097], [-6.496, 1.957, 15.052], [-12.993, 5.013, 15.146], [-3.228, 5.015, 15.072], [-9.758, 5.015, 15.074], [-12.996, 0.421, 15.99], [-12.996, 3.476, 15.994], [-6.495, 3.493, 15.906], [-6.495, 0.416, 15.91], [-9.752, 3.484, 15.971], [-9.748, 0.416, 15.973], [-3.236, 3.483, 15.967], [-3.24, 0.416, 15.97], [-11.377, 1.95, 16.936], [-1.61, 1.951, 16.935], [-4.874, 5.02, 16.88], [-8.115, 5.021, 16.881], [-8.121, 1.953, 16.886], [-4.866, 1.954, 16.885], [-11.361, 5.019, 16.927], [-1.624, 5.019, 16.926], [-9.737, 3.487, 17.79], [-6.495, 3.491, 17.755], [-3.25, 3.488, 17.786], [-12.995, 3.483, 17.807], [-9.736, 0.42, 17.789], [-6.495, 0.418, 17.757], [-3.252, 0.42, 17.786], [-12.996, 0.421, 17.807], [-9.742, 1.954, 18.692], [-6.496, 1.958, 18.663], [-3.244, 1.955, 18.687], [-12.995, 1.954, 18.707], [-9.735, 5.023, 18.688], [-6.496, 5.02, 18.663], [-3.252, 5.023, 18.682], [-12.995, 5.019, 18.701], [-8.11, 0.424, 19.578], [-4.885, 0.424, 19.566], [-1.613, 0.423, 19.588], [-11.366, 0.422, 19.6], [-8.115, 3.491, 19.578], [-4.878, 3.491, 19.57], [-1.617, 3.488, 19.592], [-11.363, 3.489, 19.6], [-9.739, 1.957, 20.49], [-6.499, 1.959, 20.477], [-3.247, 1.956, 20.48], [-12.992, 1.958, 20.497], [-9.738, 5.024, 20.49], [-6.498, 5.022, 20.477], [-3.248, 5.025, 20.48], [-12.993, 5.023, 20.494], [-9.741, 0.426, 21.394], [-6.5, 0.427, 21.382], [-3.246, 0.426, 21.377], [-12.99, 0.424, 21.392], [-9.74, 3.492, 21.395], [-6.499, 3.492, 21.381], [-3.247, 3.49, 21.374], [-12.992, 3.491, 21.392], [-8.129, 5.025, 22.293], [-4.872, 5.024, 22.271], [-1.617, 5.023, 22.282], [-11.354, 5.024, 22.305], [-8.124, 1.96, 22.295], [-4.875, 1.96, 22.272], [-1.613, 1.96, 22.279], [-11.359, 1.961, 22.302], [-9.742, 0.429, 23.209], [-6.503, 0.426, 23.184], [-3.244, 0.426, 23.171], [-12.986, 0.426, 23.189], [-9.743, 3.494, 23.208], [-6.496, 3.493, 23.18], [-3.244, 3.49, 23.165], [-12.995, 3.493, 23.185], [-9.744, 5.032, 24.115], [-6.502, 5.027, 24.083], [-3.243, 5.023, 24.065], [-12.989, 5.027, 24.084], [-9.744, 1.957, 24.117], [-6.502, 1.96, 24.083], [-3.244, 1.96, 24.066], [-12.989, 1.958, 24.086]]}}], "notes_on_the_results": {"notes": ["the search could add or remove atoms at the chemical potentials given, as if from a reservoir, and the interface energy includes what that gained; had the two crystals been their only source, with pure elements left over, the same cells would give 2.04 J/m², or less if those elements reacted in turn", "the calculated gap is 0.2 to 0.4 eV narrower than the measured one"]}, "run_times": ["structure search with the learned potential PET-MAD, 2 runs (120 to 210 atoms): 674 to 1,193 s each on 16 vCPUs (AMD EPYC).", "r²SCAN relaxation in our DFT code (210 atoms): 894 s on 16 vCPUs (AMD EPYC).", "r²SCAN single point in our DFT code (210 atoms): 805 s on 60 vCPUs (Intel Xeon)."]}